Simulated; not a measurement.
{"formula": "Sr3GaP3", "space_group": "Cmce", "property": "relaxed structure and formation energy", "method": {"name": "r²SCAN+rVV10", "program": "dft", "known_error": "On compounds with a large volume per atom in our tests, it missed measured formation enthalpies by 0.06 eV per atom and volumes by 1.7% on average. Its competing phases and elements may have used one too. Put on one zero, their energies agreed within 0.13 meV per atom in nine of ten, but about one magnetic run in fifty ended in another state."}, "notes": ["A learned potential took the relaxation's first steps, and DFT finished it. No distortion of lower symmetry was looked for, except any that an order of spins or orbitals brings, so the crystal may be unstable against one.", "The hull is built from a list of measured and predicted phases of these elements, in the same method. Most of those were relaxed by a learned potential and then loosely by DFT, which in a few left the potential's cell as it was.", "A label such as Sr1 counts that element's sites, in the structure's order."], "caution": "Some of these results are doubtful; see the notes after them.", "structure": {"cell": {"a": 18.733, "b": 6.382, "c": 12.385}, "sites": [["Sr", "8f", 0, 0.1781, 0.1492], ["Sr", "16g", 0.1764, 0.1901, 0.8692], ["Ga", "8d", 0.4138, 0, 0], ["P", "8f", 0, 0.2042, 0.3983], ["P", "16g", 0.1588, 0.2044, 0.6199]], "relaxed_in": "r²SCAN+rVV10", "before_relaxation": {"source": "a measured one from the Crystallography Open Database", "space_group": "Cmce", "cell": {"a": 18.787, "b": 6.387, "c": 12.403}, "sites": [["Sr", "8f", 0, 0.1772, 0.1486], ["Sr", "16g", 0.1768, 0.1914, 0.869], ["Ga", "8d", 0.4142, 0, 0], ["P", "8f", 0, 0.2035, 0.397], ["P", "16g", 0.1588, 0.2057, 0.6202]]}}, "values": {"formation_energy_eV_per_atom": -1.195, "energy_above_hull_meV_per_atom": 0, "cohesive_energy_eV_per_atom": 3.98, "band_gap_eV": 0.98, "gap_is_direct": true, "least_direct_gap_eV": 0.98, "density_g_per_cm3": 3.82, "volume_Å3_per_atom": 26.44, "magnetic_order": "none", "dimensions_of_bonding": 3, "is_polar": false, "nearest_neighbours_Å": {"Ga–P": 2.4, "Sr–Ga": 3.07, "Sr–P": 3.08}, "neighbours": {"Sr1": "6 P at 3.08 to 3.41 Å and 2 Ga at 3.20 Å [SrP₆ octahedron, uneven bonds, angles 66 to 104°]", "Sr2": "1 Ga at 3.07 Å and 6 P at 3.09 to 3.39 Å [SrP₆ octahedron, angles 73 to 99°]", "Ga": "4 P (2 at 2.40 and 2 at 2.43 Å) and 2 Sr at 3.07 Å [GaP₄ tetrahedron, angles 97 to 114°]", "P1": "2 Ga at 2.43 Å (83° apart) and 6 Sr at 3.08 to 3.41 Å", "P2": "1 Ga at 2.40 Å and 6 Sr at 3.09 to 3.30 Å"}, "shortest_distances_of_other_pairs_Å": {"Ga–Ga": 3.23}, "lowest_mixture_of_other_formulas": [{"formula": "Sr5P4", "space_group": "Cmce", "share_of_atoms": 0.429, "formation_energy_eV_per_atom": -1.302, "structure_is_by_analogy": true}, {"formula": "Sr3Ga2P4", "space_group": "C2/c", "share_of_atoms": 0.429, "formation_energy_eV_per_atom": -1.059, "structure_is_from": "the Materials Project"}, {"formula": "SrGaP", "space_group": "Pnma", "share_of_atoms": 0.143, "formation_energy_eV_per_atom": -0.957, "structure_is_from": "OQMD"}], "energy_above_that_mixture_meV_per_atom": -47}, "measured": ["Measured at 200 K: a = 18.787 Å, b = 6.387 Å and c = 12.403 Å (Stoyko et al., Crystals, 2015; COD 1540505). The relaxed volume is 0.5% smaller. In the measured cell, the relaxed fractional coordinates put every atom within 0.02 Å of its measured place.", "Measured: volume 26.57 Å³/atom (200 K, diffraction)."], "notes_on_the_results": {"notes": ["Through its 6 P, Sr1 shares faces with 2 Ga, edges with 12 Sr, and corners with 6 Sr (Sr–P–Sr 159 to 169°) and 4 Ga. Through its 6 P, Sr2 shares a face with 1 Ga, edges with 12 Sr, and corners with 6 Sr (Sr–P–Sr 154 to 167°) and 4 Ga. Through its 4 P, Ga shares faces with 4 Sr, an edge with 1 Ga, and corners with 12 Sr.", "The formation energy is relative to fcc Sr (ferromagnetic in r²SCAN+rVV10, unlike the real metal; the moments lower that metal by about 8 meV per Sr atom), α-Ga and black P (measured enthalpies usually start from red P or else from white P, which lies higher).", "Learned potentials relaxed some other structures of this formula and put them higher, and DFT didn't calculate them, so one may still be lower. The nearest is in space group Pnma, and is estimated to lie about 25 meV per atom higher.", "The relaxed crystal is itself among the listed phases, and the Materials Project or the COD lists a sample in its space group.", "No moments survive from a start with parallel spins.", "The band gap is direct, at Γ.", "At its size, the gap in r²SCAN+rVV10 is typically 20 to 40% too narrow, by our tests, and can be under half the real one."]}, "run_times": {"relaxation_and_ground_state": ["The learned potential PET-MAD, first guess at the structure, which DFT may not use (28 atoms): 10 s on 4 vCPUs (AMD EPYC).", "r²SCAN+rVV10 single point, 2 runs (28 atoms): 10 s (12 k-points, spin-polarised) and 13 s (48 k-points) on 16 vCPUs (AMD EPYC).", "r²SCAN+rVV10 relaxation (28 atoms, 45 k-points, 5 steps): 16 s on 16 vCPUs (AMD EPYC).", "r²SCAN+rVV10 single point with band energies, 2 runs (28 atoms, 45 k-points): 10 s (bands at 4 k-points) and 25 s (bands at 49 k-points) on 16 vCPUs (AMD EPYC).", "Together these used 20 vCPU-minutes."]}}